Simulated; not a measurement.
{"step": "CO2* → CO* + O*", "covered_by": "CO*, 4 in the cell, or 3.6 a nm²", "face": "CoSi₂(111)", "about": "Part of a network of reactions for the thermal atomic layer deposition of CoSi2 on itself. The slab was cut from the crystal at rev-vdW-DF2's lattice (a = 5.349 Å), and is 10.7 Å thick, with its lowest 50% of atoms held and Si outermost. In rev-vdW-DF2 it had the lowest surface energy of 18 endings of 9 low-index faces that aren't polar, each in its smallest cell, at chemical potentials midway between those of the film's equilibria with its two neighbouring solids. In rev-vdW-DF2's tests of this slab with Cl, CO and an adatom, a finer k-mesh than the energies' moved an energy of adsorption by up to 0.02 eV (1.6%), a wider cell (where the site was the same) by 0.01 eV (1.2%), and more held layers by 0.09 eV (7.5%), where the percentages are of those energies' mean size.", "method": "Plane-wave PAW DFT in our DFT code. rev-vdW-DF2 made the structures and vibrations, from starts that learned potentials proposed, and r²SCAN+rVV10, optB88-vdW and RPBE are single points on those structures. optB88-vdW is close kin to rev-vdW-DF2, so their agreement shows little. RPBE has no dispersion, so it binds large fragments too weakly, to the slab and to each other. A star marks what is adsorbed. Energies are electronic, with no zero-point energy unless they say so. PET-MAD ran with D3 dispersion. The slab is Co36Si72, with its lowest 54 atoms held, in a cell of 1.12 nm² by 27.5 Å, with a dipole correction. Its k-mesh is 2×2 shifted for structures and 3×3 shifted for energies, which are extrapolated from a Gaussian smearing of 0.2 eV. Each energy had a search for lower electronic states. rev-vdW-DF2's also tested for a magnet, and the other methods have spin only where it found one. In a bond or a structure the slab's atoms are marked (s) and the layer's (l), and z is from the slab's highest atom under the layer alone. Atoms count as bonded within 1.22 times the sum of their covalent radii plus 0.1 Å, and hollows of different stacking aren't told apart. Wavenumbers are with the slab held still, so by the reduced mass the stretch of a bond to one of its atoms is too low, by up to about half where that atom is much the lighter. The layer is held still too, so the stretch of a heavy atom's bond to one of its light atoms can be several times too low. The layer's copies are spectators, and whatever the equation names is added to them. Every structure has that same count, which stay whole on the slab but are arranged anew, and its energy is taken against the layer alone, as its own search arranged it, which needn't be the lowest way. What is added can squeeze the spectators into the rest of a small cell, which can cost more than on a wide face at this coverage. Only a metal atom that is added, bare or in a complex, may bond to spectators, and not if one of its ligands is their like. Any other bond to one counts as another species, and so as another step. Whether such a layer would form, or last at a process's temperature, isn't tested here. Each reactant and product is at its lowest found, in a cell of its own with the whole layer.", "the_layer_alone_in_rev-vdW-DF2": {"copies_by_their_bonds": {"C to 1 Co": 4}}, "search": "The learned potential PET-MAD began 18 scans and 40 guesses with the bonds half made, tried tops in 64 further arrangements of the spectators, and refined the lowest. DFT tried 3 of its lowest paths, and a lower one may exist. Moves between sites, of the spectators too, are taken to be faster than the step.", "known_errors": ["Against 15 barriers of small molecules on Ru, Rh, Ir and NiAl, derived from measurements (three are those of functionals that match molecular beams, one of them RPBE), the mean absolute error was 0.41 eV (46% of the mean size) in rev-vdW-DF2, 0.50 (55%) in r²SCAN+rVV10, 0.35 (39%) in optB88-vdW and 0.16 (18%) in RPBE. On average rev-vdW-DF2 put the 7 from the gas 0.56 eV (77%) too low, the 5 splittings on the surface 0.29 eV (31%) too low and the 3 recombinations 0.28 eV (22%) too high. In rev-vdW-DF2, 29 differences between them of over 0.2 eV (0.87 on average) were 58% off, and 86% had the right sign. So rev-vdW-DF2 missed our pass mark (0.2 eV and 25%, with differences under 50% off and 85% right in sign). RPBE met it. Trends between faces are barely tested. No measured case had a halogen, a precursor or a large ligand, or was on Mo or a silicide.", "That check is of clean faces. Among spectators only two values were checked, water's binding among O on Ru and CO's barrier to burning among O on Rh (with 0.44 of a layer, against the measured 0.5), and the mean absolute error was 0.18 eV (20% of the mean size) in rev-vdW-DF2, 0.33 (37%) in r²SCAN+rVV10, 0.18 (21%) in optB88-vdW and 0.27 (30%) in RPBE. These are too few for a pass.", "A lower arrangement may exist. A fragment that is no step's reactant has seldom had such a start.", "Of 161 random states and tops on covered faces, a search twice as long from another seed found one lower by over 0.1 eV for 29 (18%), by 1.12 eV at most, and only a higher one for 25. It found one for 1 of the 2 that had none.", "In 14 random cases with no spin in the narrower cells, VASP's r²SCAN+rVV10 gave the saddles' heights over their two ends within 0.008 eV of this program's on average (1.0% of their mean size), and 0.04 eV at worst."], "outcome": "The top is a saddle that was converged on DFT's forces, with a negative curvature along its mode. DFT relaxations from its two sides gave the structures before and after it. Those could stop at 0.05 eV/Å, so either may be a shelf and no true minimum.", "top_above_the_reactants_eV": {"covered": {"rev-vdW-DF2": 0.83, "r²SCAN+rVV10": 0.98, "optB88-vdW": 0.7, "RPBE": 0.7, "range": "0.28 eV, 35% of their mean size (0.28 eV without RPBE)"}, "clean": {"rev-vdW-DF2": 0.81, "r²SCAN+rVV10": 0.94, "optB88-vdW": 0.69, "RPBE": 0.72}}, "top_above_the_free_molecule_eV": {"covered": {"rev-vdW-DF2": -0.02, "r²SCAN+rVV10": -0.19, "optB88-vdW": -0.11, "RPBE": 0.75, "range": "0.94 eV, 351% of their mean size (0.17 eV without RPBE)", "signs": "differ, but only by RPBE's"}, "clean": {"rev-vdW-DF2": 0.14, "r²SCAN+rVV10": 0.03, "optB88-vdW": 0.07, "RPBE": 0.79}}, "top_above_the_products_eV": {"covered": {"rev-vdW-DF2": 0.25, "r²SCAN+rVV10": 0.33, "optB88-vdW": 0.21, "RPBE": 0.34, "range": "0.13 eV, 46% of their mean size (0.12 eV without RPBE)"}, "clean": {"rev-vdW-DF2": 1.02, "r²SCAN+rVV10": 1.16, "optB88-vdW": 0.99, "RPBE": 1.07}}, "reaction_energy_eV": {"covered": {"rev-vdW-DF2": 0.58, "r²SCAN+rVV10": 0.65, "optB88-vdW": 0.48, "RPBE": 0.36, "range": "0.29 eV, 56% of their mean size (0.17 eV without RPBE)", "signs": "agree"}, "clean": {"rev-vdW-DF2": -0.21, "r²SCAN+rVV10": -0.22, "optB88-vdW": -0.3, "RPBE": -0.35}}, "rise_of_the_top_from_the_clean_face_eV": {"rev-vdW-DF2": -0.15, "r²SCAN+rVV10": -0.21, "optB88-vdW": -0.18, "RPBE": -0.05, "range": "0.16 eV, 108% of their mean size (0.06 eV without RPBE)", "signs": "agree"}, "rates": {"about": "By transition-state theory, at kT/h over the highest in free energy of the top and the two sides, with no tunnelling, diffusion or count of equivalent paths. Where two fragments meet, a constant is per site, and is to be multiplied by both coverages. The adsorbate's atoms vibrate harmonically on a rigid slab, with imaginary modes and those under 50 cm⁻¹ raised to that, which understates the entropy of what is loosely bound. They leave out the layer's own vibrations and the entropy of its arrangements.", "°C": [200, 300, 400], "forward": {"rev-vdW-DF2_zero_point_change_to_the_top_eV": -0.06, "rev-vdW-DF2_prefactor_over_the_top_at_300_°C_per_s": "4.8e+13", "log10_rate_constant_per_s": {"rev-vdW-DF2": [5.4, 6.9, 8.0], "r²SCAN+rVV10": [3.8, 5.6, 6.9], "optB88-vdW": [6.8, 8.1, 9.0], "RPBE": [6.8, 8.1, 9.0], "range": [3.0, 2.5, 2.1], "range_without_RPBE": [3.0, 2.5, 2.1]}}, "backward": {"rev-vdW-DF2_zero_point_change_to_the_top_eV": -0.02, "rev-vdW-DF2_prefactor_over_the_top_at_300_°C_per_s": "3.6e+12", "log10_rate_constant_per_s": {"rev-vdW-DF2": [10.1, 10.6, 10.9], "r²SCAN+rVV10": [9.3, 9.9, 10.3], "optB88-vdW": [10.5, 10.9, 11.2], "RPBE": [9.2, 9.8, 10.2], "range": [1.3, 1.1, 1.0], "range_without_RPBE": [1.2, 1.0, 0.9]}}, "from_the_gas": {"about": "Of an ideal gas that is trapped at every collision, and then either leaves or takes this step, on 15 sites a nm². It assumes a free way to where the path begins, which may be a ready hole in the layer, so the real chance may be orders of magnitude lower.", "collisions_per_site_and_s_at_10_Pa": [12000.0, 11000.0, 10000.0], "log10_chance_per_collision_if_the_way_in_is_free": {"rev-vdW-DF2": [-2.8, -2.8, -2.8], "r²SCAN+rVV10": [-1.1, -1.4, -1.5], "optB88-vdW": [-1.9, -2.0, -2.1], "RPBE": [-11.0, -9.6, -8.5], "range": [9.9, 8.2, 7.0], "range_without_RPBE": [1.7, 1.4, 1.3]}}}, "in_rev-vdW-DF2": {"apart": {"CO2*": "O to 1 Si (×2); C to 1 Co and 2 Si", "CO*": "C to 1 Co", "O*": "O to 1 Co and 1 Si"}, "along_the_path": {"before": {"eV_against_the_top_on_the_structures_mesh": -0.03, "parting_O1–C2_Å": 1.51, "bonded": "O to 1 Co and 1 Si; C to 1 Si"}, "top": {"eV_against_the_top_on_the_structures_mesh": 0.0, "parting_O1–C2_Å": 1.84, "bonded": "O to 1 Co and 1 Si; C to 1 Si"}, "after": {"eV_against_the_top_on_the_structures_mesh": -0.01, "parting_O1–C2_Å": 2.29, "bonded": "O to 1 Co and 1 Si; C to 1 Si"}}, "at_the_top": {"bonds_to_the_slab_Å": {"O1–Si(s)": [1.68], "O1–Co(s)": [2.08], "C2–Si(s)": [1.96]}, "own_bonds_Å": {"C2–O3": 1.16}, "bader_charge_e": -1.49, "bader_charges_e": {"O1": -1.22, "C2": 0.79, "O3": -1.06}, "work_function_eV": {"the_layer_alone": 5.38, "with_it": 5.53}, "wavenumbers_cm-1": "27i 58 198 276 311 404 436 639 1954", "to_the_nearest_spectators_Å": ["O1–C(l) 3.13", "O1–C(l) 3.14", "C2–C(l) 3.16"], "structure_Å": "O1 0.00 0.00 1.18; C2 1.32 -1.12 1.80; O3 1.41 -1.11 2.95; Co(s) -0.14 -0.92 -0.68; Si(s) -0.05 1.24 0.05; Si(s) 1.82 -1.85 0.06; C(l) 1.87 2.49 1.41; C(l) -1.96 2.44 1.48; C(l) 1.77 -4.23 1.48"}}, "doubts": ["The barrier to getting through the layer from the gas has no estimate here, and may be what limits this step."], "run_times": ["a search for a fragment's layers with the learned potential PET-MAD (144 atoms): 5,457 s on 16 vCPUs (AMD EPYC).", "anneals by molecular dynamics, and relaxations with a learned potential, and not DFT (116 atoms): 148 s on one shared H100.", "relaxations with a learned potential, and not DFT (116 atoms): 1 s on one shared H100.", "rev-vdW-DF2 relaxation of a slab in our DFT code, 4 runs (116 atoms): 72 to 134 s each on 16 vCPUs (AMD EPYC).", "rev-vdW-DF2 single point on a slab in our DFT code, with a search for lower electronic states, 3 runs (116 to 119 atoms): 50 to 374 s each on 16 vCPUs (AMD EPYC).", "a search for a fragment's poses with the learned potential PET-MAD (111 atoms): 875 s on 16 vCPUs (AMD EPYC).", "a search for a step's saddles with the learned potential PET-MAD, 2 runs (111 to 119 atoms): 1,079 to 1,374 s each on 16 vCPUs (AMD EPYC, Intel Xeon).", "a search for a fragment's poses among spectators with the learned potential PET-MAD (119 atoms): 370 s on 16 vCPUs (AMD EPYC).", "rev-vdW-DF2 search for a saddle and its ends in our DFT code, with the learned potential PET-MAD choosing the steps (119 atoms): 825 s on 16 vCPUs (AMD EPYC).", "r²SCAN+rVV10 single point on a slab in our DFT code, with a search for lower electronic states, 2 runs (116 to 119 atoms): 161 to 226 s each on 16 vCPUs (AMD EPYC).", "optB88-vdW single point on a slab in our DFT code, with a search for lower electronic states, 2 runs (116 to 119 atoms): 67 to 78 s each on 16 vCPUs (AMD EPYC).", "RPBE single point on a slab in our DFT code, with a search for lower electronic states, 2 runs (116 to 119 atoms): 49 to 85 s each on 16 vCPUs (AMD EPYC, Intel Xeon).", "rev-vdW-DF2 force constants of an adsorbate by finite differences in our DFT code (119 atoms): 503 s on 16 vCPUs (Intel Xeon)."]}